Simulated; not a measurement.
{"formula": "Cu2ZnIn2S5", "space_group": "Cm", "property": "point defect", "of": {"defect": "Cu on Zn's site"}, "method": {"name": "DD-RSH-CAM supercell at one k-point, with the atoms held where r²SCAN left them after a search in PBEsol, and corrected for its size", "program": "VASP 6.6.1, with our DFT code for the band gap and the permittivities, our DFT code for the step to the valence-band top, and pydefect 0.10.1 for the correction", "known_error": "This sort of defect wasn't checked systematically, but donors' levels deeper than 0.1 eV were 0.4 eV from measured ones on average, and anion vacancies' 0.2 eV. Any check of this hybrid's levels against measurement, here or in the notes, used r²SCAN's step from the supercell's highest filled level to the valence-band top. None was repeated with the hybrid's own step, which is used here. That step is calculated in our DFT code, and is taken to be the same in VASP."}, "notes": ["Those differ slightly, which adds to the error of any difference between the runs, and can by itself fail a check.", "Charges from +1 to −3 were calculated, in a supercell of 50 atoms whose images lie 9.5 Å apart. There, at one mean-value k-point, away from Γ, VASP relaxed 17 defect structures with PBEsol, and then, with r²SCAN, the best at each charge that the defect held. A relaxation stops, often at its first step in the second functional, once it is predicted to gain under 4 meV more in the first or 8 meV in the second, and that gain is counted. One that runs out of steps may have up to 50 meV left. The size correction (after Kumagai and Oba) uses a static permittivity of 10.5 to 10.9 by axis, from our DFT code's perturbation theory with r²SCAN. That functional gives this crystal a direct gap of only 0.32 eV, so the permittivity is a rough one, from a coarse k-mesh that avoids the points of high symmetry.", "Where Cu has a partly filled d or f shell, its levels are less sure, since its structures and spins come from semilocal functionals, and a hybrid too can misplace such a shell.", "Each charge's spin was chosen at a k-point that splits degenerate levels, and in PBEsol unless another came close there, so a higher one may be the true one. Only the nearest neighbours are listed, so longer bonds may be left out.", "The remaining notes are on the crystal's structure and ground state.", "r²SCAN puts Cu's and Ag's filled d levels too high, so such a compound's gap is typically 0.6 to 1.1 eV too narrow, and can close."], "structure": {"cell": {"a": 20.263, "b": 3.91, "c": 5.477, "beta": 105.68}, "sites": [["Cu", "2a", 0, 0, 0], ["Cu", "2a", 0.1998, 0, 0.2017], ["Zn", "2a", 0.4062, 0, 0.4154], ["In", "2a", 0.5965, 0, 0.6031], ["In", "2a", 0.8025, 0, 0.8183], ["S", "2a", 0.1005, 0, 0.3269], ["S", "2a", 0.3004, 0, 0.5311], ["S", "2a", 0.4963, 0, 0.7749], ["S", "2a", 0.7001, 0, 0.98], ["S", "2a", 0.9073, 0, 0.1755]], "relaxed_in": "r²SCAN", "starting_structure": "a calculated one from the Materials Project"}, "values": {"host_band_gap_eV": 1.67, "stable_charges": [1, 0, -1], "transition_levels": [{"charges": "+1/0", "above_valence_band_eV": 0.38, "below_conduction_band_eV": 1.29}, {"charges": "0/-1", "above_valence_band_eV": 0.99, "below_conduction_band_eV": 0.68}]}, "ground_state": {"method": "r²SCAN", "program": "our DFT code", "energy_above_hull_meV_per_atom": 12, "magnetic_order": "none"}, "notes_on_the_results": {"notes": ["VASP then ran DD-RSH-CAM on three of the defect's structures and on the perfect cell, with the atoms held. Those are the states that were stable in r²SCAN or might become so, with any other spin that lay lowest in PBEsol but that neither of the two could hold, and the hybrid hasn't tested any other charge. The valence-band top is the perfect cell's highest level, moved by DD-RSH-CAM's own step from its k-point to the true top, and the gap of 1.7 eV is DD-RSH-CAM's by our DFT code. The step from the perfect cell's highest filled level to the valence-band top is 0.42 eV, by two DD-RSH-CAM runs in our DFT code on r²SCAN's structures: the perfect supercell at its one k-point, and the crystal's own cell on a k-mesh. Having only one k-point shifts that level, usually downwards through the exact exchange, and counting the step from it cancels that error. DD-RSH-CAM's share of exact exchange falls from 100% at short range to 12% at long range, which is the inverse of the crystal's electronic permittivity, and is half way between at 0.4 Å. In our tests DD-RSH-CAM gives Cu₂O its measured gap, but makes those of CuCl, CuBr and CuI 0.5 to 0.8 eV too wide.", "As the Fermi level rises through the gap, the defect's charge goes from +1 to 0, then −1. (+1/0) lies 0.38 eV above the valence-band top and 1.29 eV below the conduction-band bottom. (0/−1) lies 0.99 eV above the valence-band top and 0.68 eV below the conduction-band bottom.", "Counting from the valence-band top, the study from r²SCAN's energies, in HSE06's gap of 1.2 eV, has (0/−1) at 0.58 eV. That puts (0/−1) 0.57 eV below HSE06's conduction-band bottom.", "At a charge of −1, it has 4 S at 2.26 to 2.32 Å, where Zn had 4 S at 2.29 to 2.39 Å. At a charge of 0, with one unpaired electron and 91% of the atoms' spin on one Cu, it has 4 S at 2.28 to 2.34 Å, where Zn had 4 S at 2.29 to 2.39 Å. At a charge of +1, with two unpaired electrons and 91% of the atoms' spin on two Cu, it has 4 S at 2.27 to 2.31 Å, where Zn had 4 S at 2.29 to 2.39 Å."]}, "run_times": {"this_property": ["Our DFT code, r²SCAN DFPT permittivity and Born charges with their ground state (10 atoms, 192 k-points, further k-points of its own for the field's response): 4.4 min on 4 vCPUs (Intel Xeon 6975P-C).", "Our DFT code, RPA@r²SCAN dielectric matrix at one q-point with its ground state (10 atoms, 6 k-points, 871 empty bands, 150 eV screening cutoff): 34 s on 16 vCPUs (AMD EPYC).", "Our DFT code, DD-RSH-CAM single point (10 atoms, 100 k-points): 4.2 min on 16 vCPUs (AMD EPYC).", "Our DFT code, r²SCAN single point (10 atoms, 48 k-points): 11 s on 4 vCPUs (Intel Xeon 6975P-C).", "Our DFT code, HSE06 single point (10 atoms, 100 k-points): 2.9 min on 16 vCPUs (AMD EPYC).", "Our DFT code, r²SCAN single point with band energies (10 atoms, 100 k-points, bands at 4 k-points): 15 s on 4 vCPUs (AMD EPYC).", "Our DFT code, r²SCAN DFPT permittivity and Born charges with their ground state (10 atoms, 48 k-points): 2.2 min on 16 vCPUs (AMD EPYC).", "Our DFT code, r²SCAN DFPT Γ-point phonons with their ground state (10 atoms, 48 k-points): 14 min on 16 vCPUs (AMD EPYC).", "pydefect, finite-size charge corrections, 25 runs: 2 to 3 s each on 4 vCPUs, summing to 57 s.", "Our DFT code, DD-RSH-CAM single point of the perfect supercell for the step to the valence-band top (50 atoms, 1 k-point): 13 s on 16 vCPUs (Intel Xeon).", "Our DFT code, DD-RSH-CAM single point with band edges for the step to the valence-band top (10 atoms, 105 k-points): 23 s on 16 vCPUs (Intel Xeon).", "Its runs, timed or not, include those on the perfect crystal, and the semilocal search for the defect's structures."]}}